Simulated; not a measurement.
{"formula": "Be2GeSiN4", "space_group": "I-4", "property": "Bader charges", "method": {"name": "r²SCAN, with Bader's analysis of the density", "program": "our DFT code", "known_error": "In our tests on over 100 crystals, our DFT code's and VASP's mean charges of an element differed by 0.01 e in the median, and by about 0.3 e at most, in perchlorates, where our DFT code's match a calculation with all the electrons."}, "notes": ["A Bader charge is not an oxidation state: in a salt it's usually smaller, and in an alloy it also counts how the atoms share the space.", "Our own script averages the atoms' charges, and gives any maximum of the density on a bond between two like atoms of a non-metal or metalloid to those atoms.", "The remaining notes are on the crystal's structure and ground state.", "The gap in r²SCAN is typically 20 to 30% too narrow, by our tests."], "values": {"mean_charges_e": {"Be": 1.73, "Ge": 2.07, "Si": 3.16, "N": -2.17}, "mean_basin_volumes_Å3": {"Be": 1.5, "Ge": 8.1, "Si": 3.2, "N": 13.9}}, "structure": {"cell": {"a": 4.115, "c": 8.267}, "sites": [["Be", "2a", 0, 0, 0], ["Be", "2c", 0, 0.5, 0.25], ["Ge", "2b", 0, 0, 0.5], ["Si", "2d", 0, 0.5, 0.75], ["N", "8g", 0.2377, 0.2441, 0.8704]], "relaxed_in": "r²SCAN", "starting_structure": "a calculated one from the Open Quantum Materials Database"}, "ground_state": {"method": "r²SCAN", "program": "our DFT code", "energy_above_hull_meV_per_atom": 7, "magnetic_order": "none"}, "run_times": {"this_property": ["Our DFT code, r²SCAN single point with Bader charges (8 atoms, 600 k-points): 6 s on 4 vCPUs (AMD EPYC)."]}}